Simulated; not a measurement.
{"reaction": "BH2(SiMe3) → BH2 + SiMe3", "what": "Loss of SiMe3 from (trimethylsilyl)borane as a radical, in the gas", "ligands": {"SiMe3": "trimethylsilyl"}, "about": "Each species is calculated as one uncharged molecule in vacuum, in its lowest form found, whatever its form in a real solid, liquid or vapour. Molecules are chosen to fill series, and some have never been made.", "series": ["Loss of SiMe3 from MH2(SiMe3) as a radical, in the gas", "Loss of X from BH2X as a radical, in the gas", "Loss of SiMe3 from B(SiMe3)Z2 as a radical, in the gas"], "method": {"program": "The DFT code, in Gaussian basis sets, with all electrons and scalar relativity (X2C).", "structures": "Shapes, conformers and spins were searched with the learned potential OrbMol-v2. The lowest few of each spin were then relaxed in PBE0-D3(BJ), which also gave the harmonic vibrations. That used x2c-TZVPPall on C and H, and the energies' basis on other atoms.", "energies": "Single points on those structures, each with a search for lower electronic states, in x2c-TZVPPall (quadruple zeta from K on) with added diffuse functions, and with no counterpoise correction. Open shells are unrestricted, and so is a singlet where that lowers it. Each species has the spin that is lowest in ωB97M-V, which is the main method. ωB97M(2) is a double hybrid.", "CCSD(T)": "On restricted Hartree–Fock orbitals, in x2c-TZVPPall, plus MP2's change on going to x2c-QZVPPall with added diffuse functions. Hf to Hg instead have cc-pwCVTZ-PP and cc-pwCVQZ-PP, with core potentials. The valence is correlated, with any shells just under it, and the rest is frozen. It isn't extrapolated to a complete basis.", "thermal_terms": "An ideal gas at 1 bar, of rigid rotors with PBE0-D3(BJ)'s unscaled harmonic vibrations. The entropy of modes under about 100 cm⁻¹ is damped by Grimme's formula. Only one conformer counts, so entropies and free energies of floppy molecules are rough. All the methods share these terms, and the spin–orbit shift.", "charges_and_bond_orders": "Intrinsic charges and spin populations come from the DFT code's own form of intrinsic atomic orbitals, and bond orders are Wiberg–Mayer indices in similar orbitals.", "spin_orbit_coupling": "Only degenerate radicals' first-order lowering is counted, from their PBE0 orbitals, or for a free atom from the DFT code's built-in PBE atom."}, "check_against_measurements": "This reaction counts as unchecked, as the check had too few cases like it. On 36 measured main-group bond enthalpies (nearly all to H, halogens or alkyls, and none of them to Ga or In), ωB97M-V is off by a mean of 10 kJ/mol (3.1%), and passes the marks that were set beforehand.", "check_of_the_search": "Of 139 random reactions that were searched again, with 2.5 times the effort and other random starts, 0 of 263 species and 2 of 32 saddles came out over 4 kJ/mol lower. The largest fall in a barrier was 41 kJ/mol (13%). The reaction enthalpies moved by a mean of 0.1 kJ/mol (0.04%). That leaves out 1 whose repeat hadn't ended.", "products_less_reactants": {"enthalpy_at_298_K_kJ_per_mol": {"ωB97M-V": 371.2, "PBE0-D3(BJ)": 350.7, "r²SCAN-D4": 336.6, "ωB97M(2)": 363.9, "CCSD(T)": 360.5}, "agreement": "The 5 values agree on its sign. They span 35 kJ/mol, or 9% of ωB97M-V's.", "its_parts_kJ_per_mol": {"ωB97M-V electronic energy": 384.0, "spin–orbit shift": 0.0, "PBE0-D3(BJ) zero-point energy": -16.8, "heating to 298 K": 4.0}, "PBE0-D3(BJ)_entropy_at_298_K_J_per_mol_K": 147, "ωB97M-V_Gibbs_energy_at_1_bar_kJ_per_mol": {"298 K": 327, "500 K": 297, "700 K": 267}, "D3(BJ)_dispersion's_part_of_PBE0's_value_kJ_per_mol": 6.0}, "the_broken_bond_in_PBE0-D3(BJ)": {"ligand": "SiMe3", "distances_Å": {"B–Si": 2.014}, "bond_order": 0.96, "relaxed_force_constant_N_per_m": 203, "ligand's_intrinsic_charge_e": 0.17, "ligand's_Bader_charge_e": 0.61, "electronic_energy_to_part_the_unrelaxed_fragments_kJ_per_mol": 370, "their_relaxation_afterwards_kJ_per_mol": {"the rest": -6, "the ligand": -1}}, "ceilings_on_the_rate": {"method": "A rough ceiling, as no path was searched: the equilibrium constant, times the rate at which the two products would rejoin if every collision of hard spheres 5 Å across did so, and at most kT/h. A barrier to rejoining, a change of spin or the need to line up makes the real rate lower, perhaps by powers of ten. It's the forward rate alone, in the high-pressure limit, so a small molecule at a reactor's pressure can be far slower, and a surface far faster. The rates aren't checked against measurements, and an error of 10 kJ/mol changes one 8-fold at 300 °C. The methods share their entropies, whose error can be tenfold too, and isn't in the spread.", "200 °C": {"log10_of_the_rate_per_s": {"ωB97M-V": -23.2, "PBE0-D3(BJ)": -20.9, "r²SCAN-D4": -19.4, "ωB97M(2)": -22.4, "CCSD(T)": -22.0}, "spread_across_methods_in_powers_of_ten": 3.8, "in_ωB97M-V": {"set_by": "the products' parting", "ΔH_kJ_per_mol": 371, "log10_of_the_prefactor_of_exp(−ΔH/RT)_per_s": 17.7}}, "300 °C": {"log10_of_the_rate_per_s": {"ωB97M-V": -16.0, "PBE0-D3(BJ)": -14.2, "r²SCAN-D4": -12.9, "ωB97M(2)": -15.4, "CCSD(T)": -15.1}, "spread_across_methods_in_powers_of_ten": 3.2, "in_ωB97M-V": {"set_by": "the products' parting", "ΔH_kJ_per_mol": 370, "log10_of_the_prefactor_of_exp(−ΔH/RT)_per_s": 17.6}}, "400 °C": {"log10_of_the_rate_per_s": {"ωB97M-V": -11.1, "PBE0-D3(BJ)": -9.5, "r²SCAN-D4": -8.4, "ωB97M(2)": -10.5, "CCSD(T)": -10.2}, "spread_across_methods_in_powers_of_ten": 2.7, "in_ωB97M-V": {"set_by": "the products' parting", "ΔH_kJ_per_mol": 369, "log10_of_the_prefactor_of_exp(−ΔH/RT)_per_s": 17.6}}}, "species": [{"species": "BH2(SiMe3)", "name": "(trimethylsilyl)borane", "formula": "C3H11BSi", "spin": "singlet", "starts_relaxed": {"by the learned potential": 24, "by DFT, until clearly higher": 2}, "in_PBE0-D3(BJ)": {"bonds_to_the_centre": [{"ligand": "H", "count": 2, "distances_Å": {"B–H": 1.199}, "bond_order": 0.99, "relaxed_force_constant_N_per_m": 364, "ligand's_intrinsic_charge_e": 0.04}, {"ligand": "SiMe3", "count": 1, "distances_Å": {"B–Si": 2.014}, "bond_order": 0.96, "relaxed_force_constant_N_per_m": 203, "ligand's_intrinsic_charge_e": 0.17}], "angles_degrees": {"H–B–H": [116], "H–B–Si": [122]}, "centre's_charge_e": {"intrinsic": -0.24, "Bader": 0.64}, "dipole_moment_D": 0.53, "highest_filled_level_eV": -7.54, "orbital_gap_eV": 5.45, "zero_point_energy_kJ_per_mol": 342.0, "entropy_at_298_K_J_per_mol_K": 384, "strongest_harmonic_infrared_bands_[cm⁻¹,km/mol]": [[854, 125], [876, 105], [1266, 52], [2559, 102], [2636, 101]], "atoms_Å": "B 0.000 0.000 0.000; H -0.711 0.952 -0.159; H 0.797 0.080 0.892; C 1.140 -1.185 -2.627; Si -0.064 -1.592 -1.231; C 0.499 -3.173 -0.384; C -1.775 -1.858 -1.963; H 0.844 -0.282 -3.164; H 2.156 -1.041 -2.253; H 1.162 -2.010 -3.345; H -0.170 -3.446 0.435; H 0.518 -4.007 -1.090; H 1.502 -3.057 0.031; H -2.508 -2.095 -1.188; H -2.120 -0.963 -2.485; H -1.768 -2.685 -2.677"}}, {"species": "BH2", "name": "boron dihydride", "formula": "H2B", "spin": "doublet", "⟨S²⟩_in_ωB97M-V": 0.751, "starts_relaxed": {"by the learned potential": 8, "by DFT, until clearly higher": 3}, "in_PBE0-D3(BJ)": {"bonds_to_the_centre": [{"ligand": "H", "count": 2, "distances_Å": {"B–H": 1.191}, "bond_order": 1.0, "relaxed_force_constant_N_per_m": 385, "ligand's_intrinsic_charge_e": 0.03}], "angles_degrees": {"H–B–H": [129]}, "centre's_charge_e": {"intrinsic": -0.07, "Bader": 1.27}, "centre's_intrinsic_spin_population": 1.02, "dipole_moment_D": 0.5, "highest_filled_level_eV": -6.16, "orbital_gap_eV": 3.82, "zero_point_energy_kJ_per_mol": 37.8, "entropy_at_298_K_J_per_mol_K": 194, "strongest_harmonic_infrared_bands_[cm⁻¹,km/mol]": [[978, 8], [2583, 14], [2755, 93]], "atoms_Å": "B 0.000 0.000 0.000; H -1.164 -0.142 0.206; H 0.718 -0.601 -0.736"}}, {"species": "SiMe3", "name": "trimethylsilyl radical", "formula": "C3H9Si", "smiles": "C[Si](C)C", "spin": "doublet", "⟨S²⟩_in_ωB97M-V": 0.751}], "run_times": ["search over shapes, conformers and spins, with the learned potential OrbMol-v2, 3 runs (3 to 16 atoms): 11 to 30 s each on 4 vCPUs (AMD EPYC).", "PBE0-D3(BJ) relaxations and vibrations, in the DFT code, 3 runs (3 to 16 atoms): 30 to 100 s each on 4 vCPUs (AMD EPYC).", "single points in four functionals, with PBE0's charges and bond orders, in the DFT code, 3 runs (3 to 16 atoms): 19 to 67 s each on 4 vCPUs (AMD EPYC).", "CCSD(T) in a triple-zeta basis, and MP2 in a quadruple-zeta one, in the DFT code, 2 runs (13 to 16 atoms): 49 to 55 s each on 16 vCPUs (AMD EPYC).", "CCSD(T) in a triple-zeta basis, and MP2 in a quadruple-zeta one, in the DFT code (3 atoms): 8 s on 4 vCPUs (AMD EPYC).", "PBE0-D3(BJ) single points of the two unrelaxed fragments, in the DFT code (3 atoms): 7 s on 4 vCPUs (AMD EPYC)."]}